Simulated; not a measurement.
{"material": "amorphous SiO₂/largely crystalline HfO₂ with an oxide layer of 50% La and 50% Mg", "family": "dipole layers between amorphous silica and largely crystalline hafnia", "design": {"dopant": "La", "codopant": "Mg", "share": 50}, "added_cations_1e14_per_cm2": {"La": 3.63, "Mg": 3.63}, "method": "Learned potentials made this structure. NEP89 quenched the two films, and PET-MAD relaxed them, and then, with every mass set to 25 u, melted the middle of the stack at 5000 K, held it at 3200 K for 4.5 ps, cooled it to 1400 K in 9 ps and then to 100 K, and relaxed it. r²SCAN at 500 eV (PAW, Γ point, dipole correction) then relaxed it for up to 12 steps, towards 0.12 eV/Å. Atoms tagged 0 stayed where the potentials put them, and those tagged 2 moved as one body. The undoped stacks' and crystalline oxides' values were calculated beforehand in the DFT code, with the same PAW files. A threshold shift is the vacuum step of a blank, which is the same stack with a layer of HfO₂, less this stack's.", "check_against_measurements": "This method missed its check: for six elements, differences between mean shifts were 0.32 V off, where 0.25 was allowed and predicting no change gives 0.44. That supports a large change's direction, and not its size. The other quantities are unchecked.", "limits": "There is no silicon channel, gate metal or fixed charge, and the layer was put at the interface by hand. The potentials have no explicit long-range electrostatics. PET-MAD's energies favour large dipoles more than r²SCAN's do, so it probably exaggerates differences between layers. The slab's free faces can set its gap. The melt's height is fixed by an assumed volume for each oxide, which the added thickness mostly repeats.", "note": "This is one small glass. Its step scatters from glass to glass by 0.6 to 1.2 V, depending on the layer, so only the mean of many is a prediction. A state's shares are as the DFT code divides it among the atoms, and another division would give other shares.", "zero_of_the_shifts": "The blank only adds HfO₂ to HfO₂, which should shift nothing, yet its vacuum step lies 0.26 ± 0.05 V from that of the stack with no layer, for an unknown cause. So the zero of these shifts is unsure by about that much, and those from the blank were mostly more negative than the measured ones.", "threshold_shift_of_all_cells_V": {"mean": -0.512, "standard_error": 0.077, "cells": 128, "mean_from_the_stack_with_no_layer": -0.247}, "r2SCAN": {"vacuum_step_hafnia_less_silica_eV": -1.383, "slab_gap_eV": 4.217, "highest_filled_state_shares": {"O": 0.92, "Si": 0.01, "Hf": 0.01, "La": 0.06, "Mg": 0.01}, "lowest_empty_state_shares": {"O": 0.39, "Si": 0.0, "Hf": 0.59, "La": 0.02, "Mg": 0.0}, "threshold_shift_V": -0.262, "largest_force_left_eV_per_angstrom": 0.099, "dopants": {"La": {"effective_coordination_number": 5.21, "oxygen_bond_angstrom": 2.45, "share_of_its_oxygens_on_Si": 0.4, "share_of_its_oxygens_on_Hf": 0.65}, "Mg": {"effective_coordination_number": 4.58, "oxygen_bond_angstrom": 2.031, "share_of_its_oxygens_on_Si": 0.73, "share_of_its_oxygens_on_Hf": 0.27}}, "Si_O_Si_bridges": 41, "oxygens_on_one_Si": 14, "O_O_bonds": 0}, "structure_from_the_learned_potentials": {"cell_angstrom": [10.5, 10.5, 29.0], "elements": "O Si Si O O Si Si O O Si O O Si O O O O O Si O O O O O O O O O Si O O Si O O O Si Si O O O Si O O O Si O O Si O O Si Si Si O Si O O O O Si O O Si Si Si O Si Si O O O O O O Hf O Hf Hf O O O O Hf Hf O Hf O O O O O O Hf Hf O O Hf Hf O O Hf O O Hf Hf O O O O Hf Hf O O Hf O O Hf O O O O O Hf O O Hf O Hf O Hf O O O O Hf O O O Hf O O O O Hf La Mg O O O Mg O La Mg La O O La O Mg O O O", "tags": "011101000001011010001111010101010000000011110111101000111001010111011001112211222121221112221211221122122221111211211122121212111222221211221121111111111111111111", "positions_angstrom": [[0.079, 10.281, 7.764], [3.764, 10.302, 14.853], [6.771, 2.862, 9.255], [1.195, 3.733, 9.967], [1.404, 2.57, 7.561], [8.083, 2.099, 11.682], [5.028, 10.358, 7.129], [2.867, 2.865, 5.45], [10.083, 4.404, 7.784], [9.795, 4.608, 6.173], [2.537, 8.238, 8.533], [8.009, 0.449, 11.764], [1.362, 2.436, 5.939], [8.078, 8.241, 12.283], [6.089, 4.224, 9.791], [9.0, 10.304, 5.605], [5.969, 1.589, 9.906], [5.268, 10.115, 8.708], [1.043, 3.939, 8.36], [8.203, 4.44, 5.822], [8.662, 9.378, 9.742], [5.106, 5.319, 12.0], [2.139, 1.362, 10.24], [0.916, 9.339, 10.067], [4.459, 1.349, 6.825], [0.699, 0.388, 12.138], [0.972, 0.906, 5.549], [8.127, 2.743, 10.169], [0.024, 10.211, 6.127], [10.398, 7.437, 12.878], [4.045, 9.175, 6.596], [10.398, 1.328, 13.294], [6.815, 3.069, 7.605], [0.403, 8.743, 5.606], [2.076, 5.134, 7.966], [9.358, 0.05, 8.817], [3.682, 5.298, 8.188], [0.218, 3.483, 5.412], [10.279, 6.094, 5.723], [7.656, 1.917, 5.486], [4.768, 4.603, 10.636], [2.316, 7.869, 12.494], [4.75, 0.959, 14.238], [9.974, 0.048, 14.177], [0.621, 7.326, 6.346], [3.934, 5.656, 9.733], [3.824, 3.282, 10.615], [5.349, 0.104, 10.234], [6.27, 9.337, 10.858], [2.228, 7.192, 6.135], [8.833, 7.225, 13.414], [4.264, 2.882, 6.297], [7.805, 0.562, 6.351], [8.265, 0.832, 7.896], [0.9, 0.382, 10.533], [9.499, 2.371, 12.431], [6.965, 2.768, 12.641], [6.435, 10.212, 6.346], [4.238, 3.925, 7.554], [1.208, 6.766, 12.055], [4.31, 6.599, 7.434], [0.976, 6.831, 10.417], [3.308, 7.849, 7.144], [2.275, 2.887, 10.842], [1.113, 7.932, 9.231], [10.08, 1.04, 9.862], [7.058, 3.302, 6.034], [7.853, 9.438, 11.193], [1.513, 5.298, 12.577], [5.545, 3.432, 5.417], [0.199, 7.421, 7.93], [2.416, 0.046, 13.953], [1.926, 6.577, 18.958], [8.394, 5.656, 13.39], [4.281, 3.837, 22.062], [0.399, 3.84, 23.536], [8.147, 1.106, 17.634], [5.866, 8.886, 19.37], [5.696, 5.592, 21.579], [3.166, 5.587, 21.774], [2.84, 0.336, 23.585], [9.764, 7.374, 19.94], [6.944, 2.086, 23.162], [3.637, 5.665, 19.404], [8.418, 5.588, 21.774], [6.945, 9.086, 23.163], [4.063, 5.123, 17.529], [9.808, 0.51, 19.904], [0.478, 2.362, 14.425], [8.09, 7.336, 23.586], [5.65, 3.84, 23.534], [5.693, 2.09, 21.577], [3.104, 3.148, 17.683], [1.696, 9.085, 23.164], [9.94, 2.034, 17.618], [7.296, 2.671, 18.53], [1.695, 5.586, 23.165], [4.282, 7.338, 22.063], [9.27, 9.55, 17.585], [1.564, 9.412, 18.419], [1.695, 2.086, 23.162], [0.399, 0.34, 23.536], [7.272, 5.78, 16.482], [9.532, 3.837, 22.062], [9.531, 7.339, 22.063], [0.398, 7.342, 23.538], [0.444, 2.091, 21.579], [8.698, 7.752, 14.947], [0.444, 5.016, 15.246], [1.849, 4.072, 14.209], [8.382, 7.374, 16.913], [3.168, 9.086, 21.774], [9.928, 6.232, 17.525], [0.35, 2.31, 19.392], [8.091, 0.336, 23.585], [1.596, 4.048, 18.874], [0.188, 5.636, 19.35], [9.726, 3.915, 19.925], [2.84, 7.334, 23.587], [3.167, 2.089, 21.773], [1.085, 8.63, 15.467], [8.417, 9.088, 21.774], [3.337, 10.408, 18.293], [2.841, 3.836, 23.588], [4.444, 0.272, 19.983], [9.531, 0.338, 22.061], [4.558, 1.79, 17.853], [5.732, 1.988, 19.457], [6.802, 0.201, 18.962], [4.28, 0.338, 22.061], [5.648, 0.341, 23.535], [0.446, 5.592, 21.58], [8.417, 2.088, 21.772], [5.648, 7.34, 23.538], [10.345, 9.194, 19.274], [0.445, 9.09, 21.578], [4.327, 8.82, 14.67], [4.552, 7.281, 19.979], [6.946, 5.586, 23.164], [5.696, 9.09, 21.579], [4.56, 8.924, 17.939], [4.328, 3.736, 19.863], [8.091, 3.836, 23.587], [5.29, 5.477, 15.625], [0.762, 0.382, 16.082], [6.342, 2.007, 14.449], [6.138, 3.919, 14.864], [2.228, 2.755, 12.464], [2.009, 1.562, 18.514], [6.63, 4.803, 13.067], [7.204, 7.87, 18.417], [1.763, 6.829, 16.293], [1.028, 9.15, 13.519], [4.665, 7.808, 12.676], [3.171, 0.126, 16.332], [5.839, 6.571, 14.167], [8.819, 4.144, 15.492], [4.204, 0.082, 11.317], [3.44, 1.162, 12.684], [7.758, 1.716, 15.823], [3.29, 5.452, 14.91], [2.574, 3.017, 15.876]]}, "structure_after_r2SCAN": {"cell_angstrom": [10.5, 10.5, 29.0], "elements": "O Si Si O O Si Si O O Si O O Si O O O O O Si O O O O O O O O O Si O O Si O O O Si Si O O O Si O O O Si O O Si O O Si Si Si O Si O O O O Si O O Si Si Si O Si Si O O O O O O Hf O Hf Hf O O O O Hf Hf O Hf O O O O O O Hf Hf O O Hf Hf O O Hf O O Hf Hf O O O O Hf Hf O O Hf O O Hf O O O O O Hf O O Hf O Hf O Hf O O O O Hf O O O Hf O O O O Hf La Mg O O O Mg O La Mg La O O La O Mg O O O", "tags": "011101000001011010001111010101010000000011110111101000111001010111011001112211222121221112221211221122122221111211211122121212111222221211221121111111111111111111", "positions_angstrom": [[0.079, 10.281, 7.764], [4.037, 10.359, 14.775], [6.846, 2.879, 9.244], [1.252, 3.738, 9.962], [1.404, 2.57, 7.561], [8.228, 2.132, 11.624], [5.028, 10.358, 7.129], [2.867, 2.865, 5.45], [10.083, 4.404, 7.784], [9.795, 4.608, 6.173], [2.537, 8.238, 8.533], [8.127, 0.484, 11.734], [1.362, 2.436, 5.939], [8.183, 8.262, 12.2], [6.203, 4.265, 9.77], [9.0, 10.304, 5.605], [6.058, 1.601, 9.892], [5.268, 10.115, 8.708], [1.043, 3.939, 8.36], [8.203, 4.44, 5.822], [8.684, 9.364, 9.708], [5.22, 5.302, 11.972], [2.208, 1.386, 10.123], [0.946, 9.37, 10.057], [4.459, 1.349, 6.825], [0.854, 0.495, 12.096], [0.972, 0.906, 5.549], [8.228, 2.759, 10.106], [0.024, 10.211, 6.127], [10.542, 7.576, 12.833], [4.045, 9.175, 6.596], [10.606, 1.508, 13.234], [6.815, 3.069, 7.605], [0.403, 8.743, 5.606], [2.076, 5.134, 7.966], [9.358, 0.05, 8.817], [3.682, 5.298, 8.188], [0.218, 3.483, 5.412], [10.279, 6.094, 5.723], [7.656, 1.917, 5.486], [4.862, 4.615, 10.591], [2.43, 7.992, 12.414], [5.112, 0.908, 14.112], [10.23, 0.278, 14.192], [0.621, 7.326, 6.346], [3.988, 5.667, 9.725], [3.939, 3.279, 10.489], [5.403, 0.136, 10.213], [6.332, 9.392, 10.861], [2.228, 7.192, 6.135], [8.98, 7.323, 13.337], [4.264, 2.882, 6.297], [7.805, 0.562, 6.351], [8.265, 0.832, 7.896], [0.972, 0.424, 10.482], [9.655, 2.45, 12.328], [7.127, 2.832, 12.576], [6.435, 10.212, 6.346], [4.238, 3.925, 7.554], [1.312, 6.894, 11.998], [4.31, 6.599, 7.434], [0.99, 6.872, 10.389], [3.308, 7.849, 7.144], [2.392, 2.888, 10.758], [1.107, 7.967, 9.212], [10.113, 1.041, 9.846], [7.058, 3.302, 6.034], [7.918, 9.479, 11.168], [1.687, 5.424, 12.47], [5.545, 3.432, 5.417], [0.199, 7.421, 7.93], [2.681, 0.176, 13.9], [2.435, 7.015, 18.733], [8.66, 5.73, 13.344], [4.818, 4.364, 21.892], [0.936, 4.367, 23.367], [8.632, 1.511, 17.537], [6.411, 9.387, 19.225], [6.234, 6.119, 21.41], [3.704, 6.114, 21.604], [3.378, 0.863, 23.415], [10.296, 7.868, 19.776], [7.482, 2.613, 22.993], [4.15, 6.159, 19.217], [8.955, 6.115, 21.605], [7.483, 9.613, 22.993], [4.461, 5.557, 17.316], [10.303, 1.041, 19.755], [0.686, 2.628, 14.302], [8.627, 7.863, 23.416], [6.187, 4.367, 23.365], [6.231, 2.617, 21.407], [3.518, 3.565, 17.489], [2.233, 9.612, 22.994], [10.359, 2.589, 17.428], [7.767, 3.161, 18.349], [2.233, 6.113, 22.995], [4.819, 7.865, 21.894], [9.817, 10.176, 17.479], [2.074, 9.861, 18.38], [2.232, 2.614, 22.993], [0.937, 0.867, 23.366], [7.57, 6.042, 16.41], [10.07, 4.364, 21.893], [10.069, 7.866, 21.893], [0.936, 7.869, 23.369], [0.982, 2.618, 21.409], [8.87, 7.97, 14.815], [0.842, 5.235, 15.17], [2.159, 4.272, 14.076], [8.722, 7.572, 16.763], [3.705, 9.613, 21.605], [10.32, 6.544, 17.393], [0.807, 2.819, 19.204], [8.628, 0.863, 23.415], [2.064, 4.499, 18.696], [0.679, 6.118, 19.181], [10.213, 4.422, 19.773], [3.377, 7.861, 23.417], [3.704, 2.616, 21.604], [1.303, 8.871, 15.436], [8.954, 9.615, 21.605], [3.821, 10.865, 18.179], [3.379, 4.363, 23.418], [4.943, 0.795, 19.832], [10.068, 0.865, 21.892], [5.005, 2.257, 17.682], [6.206, 2.52, 19.279], [7.319, 0.707, 18.904], [4.818, 0.865, 21.892], [6.186, 0.868, 23.365], [0.984, 6.119, 21.41], [8.955, 2.615, 21.603], [6.186, 7.868, 23.368], [10.829, 9.699, 19.144], [0.983, 9.618, 21.409], [4.386, 8.792, 14.701], [5.064, 7.783, 19.788], [7.483, 6.113, 22.994], [6.233, 9.617, 21.41], [5.159, 9.491, 17.778], [4.854, 4.251, 19.692], [8.629, 4.363, 23.417], [5.652, 5.705, 15.469], [1.163, 0.71, 16.0], [6.605, 2.133, 14.429], [6.395, 4.079, 14.799], [2.431, 2.816, 12.384], [2.447, 2.003, 18.331], [6.878, 4.87, 12.948], [7.76, 8.365, 18.282], [2.231, 7.117, 16.079], [1.185, 9.332, 13.486], [4.767, 7.796, 12.612], [3.548, 0.392, 16.225], [6.212, 6.729, 13.951], [9.231, 4.292, 15.449], [4.238, 0.115, 11.267], [3.706, 1.281, 12.65], [8.136, 2.008, 15.724], [3.655, 5.688, 14.659], [2.962, 3.246, 15.709]]}, "run_times": ["melt and quench of 2 cells with the learned potential PET-MAD, 64 runs (162 atoms): 2,331 to 4,431 s each on 4 vCPUs (AMD EPYC, Intel Xeon).", "r²SCAN relaxation, 128 runs (162 atoms): 132 to 919 s each on 16 vCPUs (AMD EPYC, Intel Xeon).", "HSE06 single point, 4 runs (162 atoms): 407 to 680 s each on 16 vCPUs (AMD EPYC, Intel Xeon)."]}